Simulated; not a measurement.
{"formula": "Ba3Sn2O7", "space_group": "I4/mmm", "property": "point defect", "of": {"defect": "Ba vacancy", "site": ["Ba", "4e", 0, 0, 0.1853]}, "method": {"name": "r²SCAN supercell at one k-point, searched from several starting structures in PBEsol, corrected for its size, and set against HSE06's band edges", "program": "VASP 6.6.1, with our DFT code for the band edges and the permittivity, and pydefect 0.10.1 for the correction", "known_error": "This sort of defect wasn't checked systematically, but donors' levels deeper than 0.1 eV were 0.4 eV from measured ones on average, and anion vacancies' 0.6 eV, and localised holes were up to 0.8 eV too deep; formation energies were 0.5 eV off for Schottky and Frenkel pairs, nearly all in halides, and a like calculation of neutral oxygen vacancies was 0.8 eV off."}, "notes": ["At a charge of 0 or above, the vacancy's holes can bond the anions around it in many ways. So further starting structures brought those anions together, or moved one towards the empty site. The most promising new structures, if any, were also relaxed in r²SCAN, and count where it finds them clearly lower. A still lower one isn't ruled out.", "The remaining notes are on the crystal's structure and ground state.", "The gap in r²SCAN is typically 20 to 30% too narrow, by our tests."], "caution": "Some of these results are doubtful; see the notes after them.", "structure": {"cell": {"a": 4.148, "c": 21.564}, "sites": [["Ba", "2a", 0, 0, 0], ["Ba", "4e", 0, 0, 0.1853], ["Sn", "4e", 0, 0, 0.4038], ["O", "2b", 0, 0, 0.5], ["O", "4e", 0, 0, 0.3084], ["O", "8g", 0, 0.5, 0.0952]], "relaxed_in": "r²SCAN", "starting_structure": "a calculated one from the Open Quantum Materials Database"}, "values": {"host_band_gap_eV": 3.54, "stable_charges": [2, -1, -2], "further_charges_may_be_stable": true, "transition_levels": [{"charges": "+2/-1", "above_valence_band_eV": null, "below_conduction_band_eV": null}, {"charges": "-1/-2", "above_valence_band_eV": 1.1, "below_conduction_band_eV": 2.44, "kind": "hole localised at the defect"}], "formation_energy_with_fermi_level_at_valence_band_top_eV": {"+2": 3.89, "0": 5.09, "-1": 5.14, "-2": 6.24}, "formation_energy_with_fermi_level_in_mid_gap_eV": 2.7, "growth_for_these_energies": {"favours_the_defect": "most", "chemical_potentials_from_elements_at_0_K_eV": {"Ba": -4.89}, "in_equilibrium_with": ["O₂ gas at 1000 K and 1 bar", "solid Ba₄Sn₃O₁₀ (structure by analogy)"]}, "opposite_growth": {"chemical_potentials_from_elements_at_0_K_eV": {"Ba": -2.74}, "in_equilibrium_with": ["elemental Sn", "solid Ba₂SnO₄ from the Materials Project"], "adds_to_formation_energy_eV": 2.15}, "unpaired_electrons": {"+2": 0, "-1": 1, "-2": 0}, "capture_of_a_carrier": {"charge_before": -1, "captures": "electron", "zero_phonon_line_eV": 2.44, "relaxation_energy_eV": 0.89, "mean_phonon_energy_meV": 48, "huang_rhys_factor": 18.7, "classical_barrier_to_nonradiative_capture_eV": 0.67, "emission_peak_if_radiative_eV": 1.55, "emission_width_at_300_K_eV": 0.57}}, "ground_state": {"method": "r²SCAN", "program": "our DFT code", "energy_above_hull_meV_per_atom": 0, "magnetic_order": "none"}, "notes_on_the_results": {"notes": ["Charges from +2 to −2 were calculated, in a supercell of 108 atoms whose images lie 12.4 Å apart. There, at one mean-value k-point, away from Γ, VASP relaxed 28 defect structures with PBEsol, and then, with r²SCAN, the best at each charge that the defect held. A relaxation stops, often at its first step in the second functional, once it is predicted to gain under 4 meV more in the first or 8 meV in the second, and that gain is counted. One that runs out of steps may have up to 50 meV left. The size correction (after Kumagai and Oba) uses a static permittivity of 14.0 to 18.8 by axis. Of two sites it is on the one that is lowest at a charge of −2, by 0.58 eV in PBEsol. Its other charges were started only there, and on another site its levels may differ.", "Aligned by the mean electrostatic potential, HSE06's valence-band top lies 0.83 eV below r²SCAN's, and its conduction-band bottom 0.12 eV above r²SCAN's, whose gap is 2.59 eV with the supercell's settings. These values leave out spin–orbit coupling, which hardly changes the ground state's gap. Unless it is said below, a deep level stays put while those edges move, so its depth changes by that edge's shift.", "The level (+2/−1) isn't settled, since if the localised hole comes out too deep, it comes out too near the valence band. The crossing (+2/−2) doesn't depend on that, and lies 0.59 eV above the valence-band top. At the level (−1/−2) the hole is localised on a single O (one with 4 Ba and 1 Sn neighbours). Its energy is taken from the orbital that it empties, in the distorted cell with that orbital filled, since r²SCAN would spread it out, and moves with the valence-band top from r²SCAN to HSE06.", "At a charge of −2, its 9 nearest O (at first 2.65 to 2.94 Å away) move about 0.15 Å outwards. At a charge of +2, one O atom nearby moves 2.2 Å towards the site, and then has 2 O at 1.47 Å. At a charge of −1 the defect has the localised hole. 78% of its orbital is on one O. The O's bond to Sn, of 2.01 Å, lengthens by 0.08 Å, and its 4 bonds to Ba, of 2.84 Å, lengthen by 0.12 Å.", "At a charge of 0 it or the atoms near it can rearrange, but the best such structure that was found misses being stable by 0.37 eV where it comes nearest: one O atom nearby moves 1.3 Å towards the site, and then has 1 O at 1.56 Å.", "At a charge of −1 the defect can capture an electron from the conduction-band bottom, which frees 2.44 eV. The atoms then move, by 3.3 amu^½ Å in mass-weighted distance, and give 0.89 eV to phonons, so the emission peaks at 1.55 eV. Of that relaxation, 0.27 eV is the correction for the cell's size, mostly for the ions' polarisation beyond it. The motion and its forces are only those within the cell. By the forces that set off that motion, the phonons' mean energy is 48 meV, and so the Huang–Rhys factor is 19. That makes the band 0.49 eV wide at half its height in the cold, and 0.57 eV at 300 K. The two states' parabolas cross 0.67 eV up, which is the classical barrier to capture without light. Any error in HSE06's gap passes into these energies. Stiff modes rule the phonons' mean energy, so the Huang–Rhys factor is a lower bound. In our tests in GaN, this method's emission peaks were 0.15 to 0.9 eV too low.", "With the Fermi level at the valence-band top, Sn on Ba's site and a distant vacancy of Sn together cost 1.3 eV less, so there this vacancy may turn into such a pair. By this method a hole also traps itself in the perfect crystal, by 0.39 eV, so no more than the rest of its depth binds it to the defect.", "These numbers aren't settled, and are only for information. Counted from the valence-band top, the runs put the level (+2/−1) at 0.42 eV.", "O₂ is taken as no richer than at 1000 K and 1 bar, and all else is at 0 K. With the Fermi level less than 0.42 eV below the conduction-band bottom its energy is below zero, so it would form until it had pushed the Fermi level back.", "Only the nearest neighbours are listed, so longer bonds may be left out. HSE06 often makes so wide a gap too narrow, by a few tenths of an eV or, in the widest, by over 2 eV, so levels may lie further from one edge or both than is given, and one just inside the true gap may be missed. The edges' error also passes into the formation energies of charged states, and of those with a shallow or localised carrier."]}, "run_times": {"this_property": ["Our DFT code, r²SCAN single point (12 atoms, 64 k-points): 6 s on 4 vCPUs (Intel Xeon 6975P-C).", "Our DFT code, HSE06 single point with band energies (12 atoms, 64 k-points, bands at 1 k-point): 16 min on 16 vCPUs (Intel Xeon).", "Our DFT code, r²SCAN single point with band energies (12 atoms, 147 k-points, bands at 4 k-points): 6 s on 4 vCPUs (AMD EPYC).", "Our DFT code, r²SCAN DFPT Γ-point phonons, permittivity and Born charges with their ground state (12 atoms, 100 k-points, further k-points of its own for the field's response): 27 s on 16 vCPUs (AMD EPYC).", "pydefect, finite-size charge corrections, 32 runs: 1 to 7 s each on 4 vCPUs, summing to 77 s.", "Its runs, timed or not, include those on the perfect crystal, and any on an element, but not those behind its hull of competing phases."]}}